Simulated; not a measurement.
{"formula": "K2Mo2O7", "space_group": "P-1", "property": "relaxed structure and ground state", "method": {"name": "revPBE", "program": "dft", "in_general": "The crystal is relaxed with density functional theory in a plane-wave PAW code, using revPBE, a GGA functional, with spin. DFT starts from a learned potential's guess (PET-MAD or PET-OMat) where that lies near the starting structure, and from the starting structure too where the guess goes far. A few collinear magnetic orders are tried wherever a moment survives, and the relaxation keeps the starting symmetry unless such an order lowers it. All this is at 0 K, for perfectly ordered crystals, without zero-point energy, spin–orbit coupling, a Hubbard U or long-range dispersion forces."}, "structure": {"cell": {"a": 7.493, "b": 7.653, "c": 7.918, "alpha": 76.03, "beta": 72.04, "gamma": 87.28}, "sites": [["K", "2i", 0.158, 0.2949, 0.3528], ["K", "2i", 0.2862, 0.8442, 0.0153], ["Mo", "2i", 0.2664, 0.3905, 0.7838], ["Mo", "2i", 0.3486, 0.842, 0.525], ["O", "2i", -0.0229, 0.6056, 0.1792], ["O", "2i", 0.1504, 0.9224, 0.6649], ["O", "2i", 0.2518, 0.7241, 0.4088], ["O", "2i", 0.3167, 0.2535, 0.9762], ["O", "2i", 0.36, 0.622, 0.7399], ["O", "2i", 0.369, 0.2957, 0.5927], ["O", "2i", 0.4551, 0.0444, 0.3521]], "relaxed_in": "revPBE", "starting_structure": "a measured one from the Crystallography Open Database", "before_relaxation": {"space_group": "P-1", "cell": {"a": 6.95, "b": 7.24, "c": 7.51, "alpha": 82.5, "beta": 68, "gamma": 88}, "sites": [["K", "2i", 0.191, 0.3342, 0.3467], ["K", "2i", 0.2627, 0.8816, 0.0627], ["Mo", "2i", 0.255, 0.4122, 0.8045], ["Mo", "2i", 0.328, 0.8496, 0.5528], ["O", "2i", 0.0159, 0.5869, 0.1488], ["O", "2i", 0.1211, 0.9584, 0.7163], ["O", "2i", 0.211, 0.7072, 0.4487], ["O", "2i", 0.3221, 0.2749, 0.9817], ["O", "2i", 0.3384, 0.6463, 0.7686], ["O", "2i", 0.3829, 0.3165, 0.5852], ["O", "2i", 0.4449, 0.0365, 0.355]]}}, "values": {"volume_Å3_per_atom": 19.04, "density_g_per_cm3": 3.03, "formation_energy_eV_per_atom": -2.008, "band_gap_eV": 3.43, "least_direct_gap_eV": 3.47, "magnetic_order": "none"}, "measured": ["The calculation began from the structure of COD 1530332 (Kristallografiya 16, 742, 1971)."], "notes_on_the_results": {"notes": ["Relaxed K₂Mo₂O₇: space group P-1, 22 atoms in the primitive cell, 19.04 Å³ per atom, 3.03 g/cm³", "Neighbours: K1 has 9 O at 2.82 to 3.55 Å [1 more O at 3.78 Å]. K2 has 7 O at 2.79 to 3.16 Å. Mo1 has 4 O (2 at 1.76, 1 at 1.78 and 1 at 1.85 Å) [MoO₄ tetrahedron]. Mo2 has 6 O (3 at 1.74 to 1.82 and 3 at 2.10 to 2.35 Å) [MoO₆ octahedron, uneven bonds, angles 76 to 104°]. O1 has 1 Mo at 1.76 Å and 2 K at 2.79 and 2.94 Å. O2 and O4 have 1 Mo at 1.74 to 1.76 Å and 3 K at 2.94 to 3.28 Å. O3 has 1 Mo at 1.75 Å and 3 K (1 at 2.96, 1 at 3.06 and 1 at 3.55 Å). O5 has 2 Mo at 1.85 and 2.10 Å (127° apart) and 2 K at 2.98 and 3.51 Å. O6 has 2 Mo at 1.78 and 2.35 Å (137° apart) and 1 K at 2.82 Å. O7 has 2 Mo at 1.82 and 2.30 Å (104° apart) and 2 K at 2.87 and 2.90 Å. The shortest Mo–Mo distance is 3.26 Å, K–Mo 3.75 Å and K–K 4.00 Å.", "DFT ends in this structure from a learned potential's guess, which lay near the starting structure.", "Formation energy: −2.008 eV per atom, from bcc K (space group Im-3m), bcc Mo (space group Im-3m) and O₂ molecules.", "Magnetism: no moments survive from a start with parallel spins.", "Band gap (revPBE): 3.43 eV, indirect, from the zone-boundary point k = (0.5, 0, 0) to the zone-boundary point k = (0.5, 0.5, 0.5). The least direct gap is 3.47 eV, at the zone-boundary point k = (0.5, 0.5, 0.5). Here k is in the reciprocal axes of the conventional cell."]}, "run_times": {"this_calculation": ["The learned potential PET-MAD, first guess at the structure, which DFT may not use (22 atoms): 13 s on 4 vCPUs (Intel Xeon).", "revPBE single point, 2 runs (22 atoms): 6 s (36 k-points, spin-polarised) and 8 s (96 k-points) on 16 vCPUs (AMD EPYC).", "revPBE relaxation, 2 runs (22 atoms): 5 s (3×3×3 k-mesh, 2 steps) and 27 s (36 k-points, 12 steps) on 16 vCPUs.", "revPBE single point with band energies, 2 runs (22 atoms, 3×3×3 k-mesh): 10 s (bands at 105 k-points) and 35 s (bands at 67 k-points) on 16 vCPUs.", "Together these used 25 vCPU-minutes."]}}